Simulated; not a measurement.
{"formula": "Li2GeO3", "space_group": "Cmc2_1", "property": "relaxed structure and ground state", "method": {"name": "PBE+D3", "program": "dft", "in_general": "The crystal is relaxed with density functional theory in a plane-wave PAW code, using PBE+D3, with spin. That is PBE, a GGA functional, with the D3(BJ) correction for dispersion forces. DFT starts from a learned potential's guess (PET-MAD or PET-OMat) where that lies near the starting structure, and from the starting structure too where the guess goes far. A few collinear magnetic orders are tried wherever a moment survives, and the relaxation keeps the starting symmetry unless such an order lowers it. All this is at 0 K, for perfectly ordered crystals, without zero-point energy, spin–orbit coupling or a Hubbard U."}, "values": {"volume_Å3_per_atom": 10.58, "density_g_per_cm3": 3.52, "formation_energy_eV_per_atom": -2.041, "band_gap_eV": 3.72, "least_direct_gap_eV": 3.79, "magnetic_order": "none"}, "structure": {"cell": {"a": 9.569, "b": 5.445, "c": 4.872}, "sites": [["Li", "8b", 0.1751, 0.1588, 0], ["Ge", "4a", 0, 0.3196, 0.4906], ["O", "4a", 0, 0.3614, 0.8651], ["O", "8b", 0.1549, 0.1796, 0.3954]], "relaxed_in": "PBE+D3", "starting_structure": "a measured one from the Crystallography Open Database", "before_relaxation": {"space_group": "Cmc2_1", "cell": {"a": 9.634, "b": 5.481, "c": 4.843}, "sites": [["Li", "8b", 0.1758, 0.156, 0], ["Ge", "4a", 0, 0.3218, 0.4847], ["O", "4a", 0, 0.3685, 0.855], ["O", "8b", 0.1522, 0.1827, 0.3933]]}}, "measured": ["Measured at an unlisted temperature: a = 9.634 Å, b = 5.481 Å and c = 4.843 Å (Zeitschrift für Kristallographie 154, 77, 1981; COD 8103600). The relaxed volume is 0.7% smaller. In the measured cell, the relaxed fractional coordinates put every atom within 0.06 Å of its measured place."], "notes_on_the_results": {"notes": ["Relaxed Li₂GeO₃: space group Cmc2_1, 12 atoms in the primitive cell, 10.58 Å³ per atom, 3.52 g/cm³", "Neighbours: Li has 4 O (2 at 1.92, 1 at 1.94 and 1 at 2.11 Å) [LiO₄ tetrahedron, uneven bonds, angles 102 to 117°]. Ge has 4 O (2 at 1.73 and 2 at 1.84 Å) [GeO₄ tetrahedron, angles 102 to 118°]. O1 has 2 Ge at 1.84 Å (117° apart) and 2 Li at 2.11 Å. O2 has 1 Ge at 1.73 Å and 3 Li (2 at 1.92 and 1 at 1.94 Å). The shortest Li–Li distance is 2.99 Å, Li–Ge 3.05 Å and Ge–Ge 3.13 Å.", "Formation energy: −2.041 eV per atom, from bcc Li (space group Im-3m), Ge (space group Fd-3m) and O₂ molecules.", "Magnetism: no moments survive from a start with parallel spins.", "Band gap (PBE+D3): 3.72 eV, indirect, from a point near k = (0, 0, 0.48) to Γ. The least direct gap is 3.79 eV, at Γ. Here k is in the reciprocal axes of the conventional cell."]}, "run_times": {"this_calculation": ["PBE+D3 single point, 2 runs (12 atoms): 6 s (300 k-points) and 15 s (96 k-points, spin-polarised) on 4 vCPUs (Intel Xeon).", "PBE+D3 relaxation (12 atoms, 96 k-points, 6 steps): 15 s on 4 vCPUs (Intel Xeon).", "PBE+D3 single point with band energies, 2 runs (12 atoms, 96 k-points): 4 s (bands at 17 k-points) and 9 s (bands at 101 k-points) on 4 vCPUs (Intel Xeon).", "s-dftd3, D3 dispersion energies at several volumes (12 atoms): 1 s on 4 vCPUs (AMD EPYC).", "Together these used 3.3 vCPU-minutes."]}}